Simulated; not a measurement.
{"formula": "HfZrSi2", "space_group": "Amm2", "property": "band gap", "method": {"name": "HSE06, without phonons or spin–orbit coupling", "program": "dft", "known_error": "In our tests HSE06 closed several narrow gaps, of up to 0.3 eV, and an optical one of 0.75 eV. A zero can also be false where the real crystal has a lower symmetry."}, "values": {"band_gap_eV": 0.0}, "structure": {"cell": {"a": 3.743, "b": 3.732, "c": 9.871}, "sites": [["Hf", "2a", 0, 0, 0], ["Zr", "2b", 0.5, 0, 0.2911], ["Si", "2a", 0, 0, 0.7235], ["Si", "2b", 0.5, 0, 0.5668]], "relaxed_in": "r²SCAN", "starting_structure": "a calculated one from the Alexandria database"}, "ground_state": {"method": "r²SCAN", "program": "dft", "energy_above_hull_meV_per_atom": 3, "band_gap_eV": 0.0, "band_gap_with_spin_orbit_eV": 0.0, "magnetic_order": "none"}, "run_times": {"this_property": ["HSE06 single point with band energies (4 atoms, 300 k-points, bands at 10 k-points): 15 s on 16 vCPUs (AMD EPYC)."]}}